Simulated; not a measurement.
{"reaction": "[Mg(C₂HO₄)(H₂O)₄]⁺ ⇌ [Mg(C₂O₄)(H₂O)₄] + H⁺", "what": "Loss of a proton from Mg(II) with 1 × oxalate, at a net charge of +1", "ligand": {"name": "oxalate", "as_a_neutral_molecule": "C₂H₂O₄", "SMILES_without_its_movable_protons,_and_with_its_donors_numbered": "[O-:1]C(=[O:2])C([O-:3])=[O:4]"}, "about": "An equilibrium in water at 25 °C and infinite dilution, of the sort that decides what wet etches, cleans and polishes dissolve and keep in solution. A complex here has one central atom, and is given in its lowest form found, with whatever number of bound waters that has. Ions and ligands are crossed to fill series, so many of these species would really precipitate, polymerise or react further, or form too slowly to be seen, and none of that is considered.", "series": ["Loss of a proton from M(II) with 1 × oxalate, at a net charge of +1", "Loss of a proton from Mg(II) with 1 × L, at a net charge of +1", "Loss of a proton from Mg(II) with n × oxalate, at a net charge of +3 − 2n", "Loss of a proton from Mg(II) with 1 × oxalate, at a net charge of q"], "method": {"solvent": "There are two models of the water, both inside a continuum. The fuller one gives each solute 12 explicit outer waters, beyond any that are bound to its centre. The other has no outer waters. The continuum has no hydrogen bonds, and hydrates small or highly charged ions too weakly, so without outer waters a reaction that neutralises charge is often too favourable by many powers of ten.", "structures": "The learned potential OrbMol-v2, with a cheap continuum and corrections from DFT, searched the number of bound waters, the donors, the protons' places, the shape and the conformation. The lowest forms were then relaxed in B3LYP-D4 by PySCF, in C-PCM water with SMD's radii, with def2-SVP on H to F, def2-TZVP on heavier atoms (less the main groups' f functions), and diffuse functions on N, chalcogens and halogens. They were ranked by their free energy in ωB97M-V, the main method, less 8 kJ/mol for each bound water, which is our estimate of its gain from outer waters. The lowest was given outer waters, as were any close second and any likely form with one or two more bound waters, which may last only among outer ones. The lowest of those was then taken, by that method and the potential's vibrations, or by DFT's own where those were in doubt. It's used in every method. The model with no outer waters uses the form from which that cluster was begun, which needn't be its own lowest. Except under its clusters, a species is described below as it is with no outer waters.", "outer_waters": "The learned potential searched about 250 arrangements of the outer waters on that form, and B3LYP-D4 relaxed the whole of the likeliest cluster in which the solute keeps its protons and ligands. Its vibrations are from one-sided differences of DFT's forces, less the potential's estimate of their anharmonic error. A solute X has the chemical potential of X(H₂O)₁₂, less that of (H₂O)₁₂ at a twelfth of the liquid's concentration. One minimum so stands for the liquid's many arrangements. Bound waters may come off as it relaxes, which leaves more than 12 outer ones, and those further ones are subtracted at water's own chemical potential. The solute's conformation isn't searched again among the waters, so it may keep an inner hydrogen bond that they would really open. A free ligand, or an ion with only water's ligands, usually has the mean of two or three independent searches. Any CCSD(T) value with outer waters is ωB97M-V's, plus what CCSD(T) changes in the reaction without them, in which each proton is for this counted as H₃O⁺ less H₂O. There is none if a species has another form among the waters.", "free_energies": "All methods share the terms for nuclear motion: a rigid rotor with B3LYP-D4's unscaled harmonic vibrations, from differences of its forces, with Grimme's free-rotor entropy for modes under about 100 cm⁻¹. Small imaginary wavenumbers, which waters' nearly free turns often give, count as real. The terms include the spin's multiplicity and the symmetry number, which for a complex and its clusters is that of its donors on the nearest ideal polyhedron, halved if it's chiral and its ligand isn't. A linear complex has the whole molecule's, if that is larger. Other forms, conformers and orbital degeneracy aren't counted. Solutes are at 1 mol/L, and water is the pure liquid.", "energies": "Final energies are single points by PySCF, in the def2-TZVPD basis with density fitting, in SMD's continuum of water at 25 °C, with SMD18's radii for Br and I and at least 2 Å for each metal. Elements past Kr have def2's scalar-relativistic core potentials, and there is no other relativity, no spin–orbit coupling and no counterpoise correction. The second continuum is C-PCM, with 1.2 times the van der Waals radii (1.32 Å for H, and at least 2.4 Å for metals) and no surface tensions. The values in a vacuum are on the same structures. There most ions with two or more negative charges don't bind their last electrons, which only the basis holds in.", "water": "With outer waters, a water molecule's chemical potential is the step from (H₂O)₁₂ to (H₂O)₁₃, by the means of about 16 searches of each. Without them, it's that of one molecule in the continuum, at 55.34 mol/L.", "protons": "With outer waters, the proton's chemical potential is calculated, as the step from (H₂O)₁₂ to H⁺(H₂O)₁₂. Without them it isn't calculated: its hydration free energy is −1112.5 kJ/mol, which Tissandier and colleagues derived from measurements (as given by Kelly, Cramer and Truhlar, J. Phys. Chem. B 111, 408).", "properties": "Charges, spins and Wiberg's bond orders are of ωB97M-V's orbitals in SMD, in intrinsic atomic orbitals that are built on the free atoms' Hartree–Fock orbitals. The frontier levels are that calculation's too, where the lowest empty one is often a diffuse state, and the dipole is about the centre of mass.", "tests": "Of 464 species that were searched again with twice the starts, 13 came out over 14 kJ/mol lower with outer waters, which is 2.5 powers of ten in a constant, and 13 as much higher. The largest fall was 25 kJ/mol. Of 925 searches of outer waters on ions that had several, 1 ended over 25 kJ/mol above their middle one, or the lower of two. Such a stray is left out, but wouldn't be noticed in a complex with a ligand, which nearly always has only one. In 189 reactions with no outer waters, ωB97M-V/def2-QZVPPD was 2.9 kJ/mol from the main method on average (4.2% of their free energies' mean size). In 189 reactions with no outer waters, ωB97M-V by Psi4 was 0.9 kJ/mol from the main method on average (1.3% of their free energies' mean size).", "runs": "The runs below include those on rival forms, whose warnings needn't apply to the forms that are used."}, "results": [{"model": "with 12 outer waters", "equation": "[Mg(C₂HO₄)(H₂O)₄]⁺ ⇌ [Mg(C₂O₄)(H₂O)₄] + H⁺", "known_error": "Against 183 pKa values of complexes and oxoacids that were measured, or follow from measured constants, ωB97M-V's values with 12 outer waters were 1.6 powers of ten off on average (26% of their mean size), with a mean error of −0.3. The other methods' average misses were: PBE0-D3(BJ) 2.2, r²SCAN-D4 2.6, CCSD(T) 2.1 (on 81). Between like-charged cases that differ only in the ion or the ligand, the 1548 changes were off by 55% of their measured mean size, and 90% of the 1221 of a power of ten or more had the right sign. Within one oxidation state, the 563 changes were off by 80% of their measured mean size, and 85% of the 362 of a power of ten or more had the right sign. The check of ωB97M-V, whose marks were 2 powers of ten, 50% and 85%, was missed. For the 50 with this case's charges, the mean error was −0.1, with a standard deviation of 2.5. For the 5 with this ion, the mean error was −1.9, with a standard deviation of 2.0. Too few have this ligand to give an error for those.", "scatter": "Independent searches of one solute's outer waters scatter by about 6 kJ/mol, which here is a standard deviation of about 1.4 in the value.", "pKa": {"ωB97M-V": -1.3, "PBE0-D3(BJ)": -1.1, "r²SCAN-D4": -1.7}, "agreement": "The 3 methods agree in sign, and span 0.6, or 46% of ωB97M-V's value. They share the structures and the model of the water, whose errors aren't in that spread."}, {"model": "with no outer waters", "equation": "[Mg(C₂HO₄)(H₂O)₄]⁺ ⇌ [Mg(C₂O₄)(H₂O)₄] + H⁺", "known_error": "Against 184 pKa values of complexes and oxoacids that were measured, or follow from measured constants, ωB97M-V's values with no outer waters were 3.7 powers of ten off on average (61% of their mean size), with a mean error of −1.6. The other methods' average misses were: PBE0-D3(BJ) 3.7, r²SCAN-D4 3.6, LC-ωPBE-D3(BJ) 3.8, CCSD(T) 4.3 (on 98). Between like-charged cases that differ only in the ion or the ligand, the 1583 changes were off by 91% of their measured mean size, and 87% of the 1256 of a power of ten or more had the right sign. Within one oxidation state, the 564 changes were off by 118% of their measured mean size, and 85% of the 363 of a power of ten or more had the right sign. The check of ωB97M-V, whose marks were 2 powers of ten, 50% and 85%, was missed. For the 50 with this case's charges, the mean error was −2.6, with a standard deviation of 3.1. For the 5 with this ion, the mean error was −0.4, with a standard deviation of 2.3. Too few have this ligand to give an error for those.", "pKa": {"ωB97M-V": -1.1, "PBE0-D3(BJ)": 1.5, "r²SCAN-D4": 0.6, "LC-ωPBE-D3(BJ)": 1.4}, "agreement": "The 4 methods differ in sign, and span 2.6, or 236% of ωB97M-V's value. They share the structures and the model of the water, whose errors aren't in that spread.", "in_another_continuum": {"ωB97M-V in C-PCM": 0.4}}], "free_energy's_parts_kJ_per_mol": {"ωB97M-V energy in a vacuum": 1150.5, "ωB97M-V SMD solvation": 6.3, "the protons' cited hydration": -1112.5, "B3LYP-D4 nuclear motion, with spin and symmetry": -50.7, "total with no outer waters": -6.4, "ωB97M-V change to the model with outer waters": -0.9, "total with 12 outer waters": -7.3}, "species": [{"species": "[Mg(C₂HO₄)(H₂O)₄]⁺", "spin": "singlet", "coordination_number": 6, "shape": "octahedral", "opposite_each_other": ["H₂O and H₂O", "H₂O and carboxyl O of C₂HO₄", "H₂O and carboxyl O of C₂HO₄"], "bonds_to_the_centre": [{"donor": "carboxyl O of C₂HO₄", "B3LYP-D4_lengths_Å": [2.066, 2.157], "ωB97M-V_bond_orders": [0.1, 0.08]}, {"donor": "H₂O", "B3LYP-D4_lengths_Å": [2.067, 2.068, 2.082, 2.085], "ωB97M-V_bond_orders": [0.1, 0.09, 0.09, 0.09]}], "ωB97M-V_charges_e": {"Mg": 1.66, "C₂HO₄": -0.88, "H₂O, on average": 0.06}, "the_ligands'_movable_protons_are_on": {"carboxyl O": 1}, "most_positive_proton": {"on": "O", "ωB97M-V_charge_e": 0.444, "B3LYP-D4_bond_length_Å": 0.982}, "ωB97M-V_levels_eV": {"highest filled": -10.524, "lowest empty": 0.45}, "ωB97M-V_dipole_D": 18.36, "ωB97M-V_SMD_solvation_energy_kJ_per_mol": -385.6, "B3LYP-D4_zero_point_energy_kJ_per_mol": 354.5, "symmetry_number": 2, "searched": {"relaxations by the learned potential": 220, "constitutions ranked by DFT": 21, "forms that DFT began to relax": 9}, "other_forms": [{"form": "[Mg(C₂HO₄)(H₂O)₅]⁺", "spin": "singlet", "shape": "octahedral", "donors": {"carboxyl O of C₂HO₄": 1, "H₂O": 5}, "the_ligands'_movable_protons_are_on": {"carboxyl O": 1}, "free_energy_above_it_with_no_outer_waters_kJ_per_mol": {"ωB97M-V": 11.1, "PBE0-D3(BJ)": 8.5, "r²SCAN-D4": 6.9, "LC-ωPBE-D3(BJ)": 12.7}}, {"form": "[Mg(C₂HO₄)(H₂O)₅]⁺", "spin": "singlet", "shape": "octahedral", "donors": {"carboxyl O of C₂HO₄": 1, "H₂O": 5}, "the_ligands'_movable_protons_are_on": {"carboxyl O": 1}, "free_energy_above_it_with_no_outer_waters_kJ_per_mol": {"ωB97M-V": 22.5, "PBE0-D3(BJ)": 20.0, "r²SCAN-D4": 17.5, "LC-ωPBE-D3(BJ)": 25.6}}], "B3LYP-D4_harmonic_wavenumbers_cm⁻¹": "24i 52 66 74 94 106 124 126 130 134 144 152 166 194 197 204 238 246 274 276 285 297 386 404 413 476 489 493 498 500 518 576 667 737 842 878 1209 1338 1449 1574 1576 1578 1581 1710 1767 3599 3761 3763 3765 3767 3834 3838 3839 3842", "B3LYP-D4_atoms_Å": "Mg 0.000 0.000 0.000; O -0.691 -1.715 0.922; C -1.858 -1.674 1.404; O -2.499 -2.550 1.995; C -2.555 -0.296 1.202; O -1.973 0.611 0.621; O -3.766 -0.166 1.675; O 0.775 0.668 1.814; O -0.783 -0.674 -1.811; O 0.283 1.889 -0.792; O 1.861 -0.732 -0.521; H -4.033 -1.013 2.095; H 1.400 1.408 1.847; H 1.095 0.021 2.462; H -0.900 -1.627 -1.949; H -0.453 -0.323 -2.653; H 1.043 2.065 -1.370; H -0.463 2.372 -1.182; H 2.093 -0.942 -1.439; H 2.674 -0.406 -0.105", "forms_compared_with_outer_waters": {"about": "Each is from its own search, and as DFT left it. Their free energies are by ωB97M-V and the learned potential's vibrations, and are unsure by about 10 kJ/mol. ", "forms": [{"form": "[Mg(C₂HO₄)(H₂O)₄]⁺", "spin": "singlet", "shape": "octahedral", "donors": {"carboxyl O of C₂HO₄": 2, "H₂O": 4}, "the_ligands'_movable_protons_are_on": {"carboxyl O": 1}, "free_energy_kJ_per_mol": 0}, {"form": "[Mg(C₂HO₄)(H₂O)₅]⁺", "spin": "singlet", "shape": "octahedral", "donors": {"carboxyl O of C₂HO₄": 1, "H₂O": 5}, "the_ligands'_movable_protons_are_on": {"carboxyl O": 1}, "free_energy_kJ_per_mol": 6}]}, "its_clusters_with_outer_waters": [{"hydrogen_bonds_given_to_the_outer_waters": 8, "hydrogen_bonds_taken_from_them": 4, "ωB97M-V_charge_on_them_e": 0.43, "B3LYP-D4_bonds_to_the_centre_Å": {"carboxyl O of C₂HO₄": [2.096, 2.14], "H₂O": [2.053, 2.07, 2.076, 2.113]}, "ωB97M-V_chemical_potential_less_that_with_no_outer_waters_kJ_per_mol": -13.3}], "the_first_cluster's_B3LYP-D4_atoms_Å": "Mg 0.000 0.000 0.000; O -0.856 -1.736 0.804; C -2.092 -1.732 1.053; O -2.738 -2.608 1.651; C -2.803 -0.435 0.534; O -2.095 0.435 0.030; O -4.085 -0.290 0.635; O 0.222 0.629 1.966; O -0.170 -0.847 -1.881; O 0.374 1.911 -0.649; O 2.015 -0.636 0.020; H -4.608 -1.049 1.091; H 0.913 1.304 2.177; H 0.303 -0.071 2.655; H 0.292 -1.717 -1.975; H -0.040 -0.372 -2.735; H 1.324 2.152 -0.639; H -0.004 2.239 -1.508; H 2.232 -1.227 -0.718; H 2.311 -1.118 0.841; O 3.100 1.911 -0.118; H 2.949 0.938 -0.133; H 3.934 2.072 -0.583; O 0.952 -3.799 0.772; H 0.214 -3.148 0.850; H 1.690 -3.343 1.230; O 2.618 -2.060 2.198; H 3.491 -2.078 2.617; H 1.963 -1.820 2.903; O -5.406 -2.184 1.753; H -4.556 -2.633 1.957; H -5.774 -1.917 2.611; O 0.231 -5.592 2.737; H 1.035 -5.837 3.220; H 0.545 -5.026 1.989; O -0.736 2.676 -2.977; H -0.455 1.929 -3.560; H -0.359 3.473 -3.379; O 0.060 0.423 -4.297; H -0.553 0.001 -4.952; H 0.933 0.437 -4.718; O -1.168 -3.455 3.836; H -1.764 -3.246 3.085; H -0.670 -4.251 3.533; O -1.733 -0.758 -5.974; H -1.490 -1.669 -6.205; H -1.842 -0.311 -6.829; O 1.119 -3.260 -1.944; H 2.043 -3.205 -2.229; H 1.155 -3.516 -0.990; O 2.219 2.437 2.437; H 1.897 3.348 2.504; H 2.643 2.378 1.549; O 0.568 -1.388 3.831; H -0.078 -2.149 3.864; H 0.709 -1.117 4.751"}, {"species": "[Mg(C₂O₄)(H₂O)₄]", "spin": "singlet", "coordination_number": 6, "shape": "octahedral", "opposite_each_other": ["H₂O and H₂O", "H₂O and carboxyl O of C₂O₄", "H₂O and carboxyl O of C₂O₄"], "bonds_to_the_centre": [{"donor": "carboxyl O of C₂O₄", "B3LYP-D4_lengths_Å": [2.044, 2.054], "ωB97M-V_bond_orders": [0.1, 0.1]}, {"donor": "H₂O", "B3LYP-D4_lengths_Å": [2.085, 2.091, 2.11, 2.111], "ωB97M-V_bond_orders": [0.09, 0.09, 0.09, 0.09]}], "ωB97M-V_charges_e": {"Mg": 1.65, "C₂O₄": -1.86, "H₂O, on average": 0.05}, "most_positive_proton": {"on": "O", "ωB97M-V_charge_e": 0.435, "B3LYP-D4_bond_length_Å": 0.971}, "ωB97M-V_levels_eV": {"highest filled": -9.579, "lowest empty": 0.501}, "ωB97M-V_dipole_D": 29.95, "ωB97M-V_SMD_solvation_energy_kJ_per_mol": -379.3, "B3LYP-D4_zero_point_energy_kJ_per_mol": 322.3, "symmetry_number": 2, "searched": {"relaxations by the learned potential": 440, "constitutions ranked by DFT": 45, "forms that DFT began to relax": 9}, "other_forms": [{"form": "[Mg(C₂O₄)(H₂O)₃]", "spin": "singlet", "shape": "trigonal bipyramidal", "donors": {"carboxyl O of C₂O₄": 2, "H₂O": 3}, "free_energy_above_it_with_no_outer_waters_kJ_per_mol": {"ωB97M-V": 13.1, "PBE0-D3(BJ)": 10.0, "r²SCAN-D4": 14.9, "LC-ωPBE-D3(BJ)": 9.8}}, {"form": "[Mg(C₂O₄)(H₂O)₅]", "spin": "singlet", "shape": "octahedral", "donors": {"carboxyl O of C₂O₄": 1, "H₂O": 5}, "free_energy_above_it_with_no_outer_waters_kJ_per_mol": {"ωB97M-V": 33.0, "PBE0-D3(BJ)": 29.3, "r²SCAN-D4": 26.6, "LC-ωPBE-D3(BJ)": 36.4}}], "B3LYP-D4_harmonic_wavenumbers_cm⁻¹": "11 51 57 76 85 97 111 119 129 137 148 151 163 197 218 233 243 280 282 299 302 347 386 389 403 491 496 501 509 510 526 577 777 859 896 1335 1441 1576 1580 1582 1583 1655 1656 3763 3764 3764 3768 3837 3838 3839 3843", "B3LYP-D4_atoms_Å": "Mg 0.000 0.000 0.000; O -1.251 1.293 -0.971; C -0.791 2.469 -1.151; O -1.378 3.405 -1.715; C 0.662 2.700 -0.584; O 1.180 1.681 -0.023; O 1.190 3.815 -0.714; O -0.865 0.501 1.859; O -1.300 -1.637 -0.041; O 1.483 -1.040 1.032; O 0.779 -0.700 -1.833; H -1.802 0.752 1.882; H -1.690 -1.989 0.774; H 2.403 -0.749 0.930; H 0.224 -0.616 -2.624; H 1.175 -1.585 -1.886; H -0.729 -0.068 2.633; H -1.131 -2.404 -0.609; H 1.510 -2.010 1.001", "its_clusters_with_outer_waters": [{"hydrogen_bonds_given_to_the_outer_waters": 8, "hydrogen_bonds_taken_from_them": 5, "ωB97M-V_charge_on_them_e": 0.16, "B3LYP-D4_bonds_to_the_centre_Å": {"carboxyl O of C₂O₄": [2.065, 2.097], "H₂O": [2.065, 2.076, 2.105, 2.117]}, "ωB97M-V_chemical_potential_less_that_with_no_outer_waters_kJ_per_mol": -21.2}], "the_first_cluster's_B3LYP-D4_atoms_Å": "Mg 0.000 0.000 0.000; O -1.454 1.191 -0.854; C -1.248 2.445 -0.842; O -1.872 3.294 -1.499; C -0.076 2.891 0.099; O 0.573 1.924 0.606; O 0.139 4.099 0.290; O -1.066 -0.449 1.759; O -0.927 -1.714 -0.717; O 1.746 -0.717 0.839; O 1.083 0.126 -1.814; H -2.053 -0.367 1.685; H -0.924 -2.493 -0.126; H 2.074 -0.299 1.656; H 0.516 0.278 -2.606; H 1.539 -0.726 -1.991; H -0.802 -0.034 2.620; H -0.843 -2.029 -1.646; H 1.926 -1.689 0.866; O -0.661 -3.221 1.603; H -0.833 -2.292 1.882; H -1.347 -3.762 2.022; O -0.201 0.685 4.068; H 0.694 0.947 3.743; H -0.039 0.019 4.754; O -3.825 0.019 -1.354; H -3.630 -0.846 -1.744; H -2.941 0.459 -1.264; O -0.826 5.836 -3.683; H -0.495 6.646 -4.098; H -0.836 6.036 -2.717; O -0.913 6.293 -0.952; H -0.319 6.997 -0.652; H -0.577 5.471 -0.517; O 2.096 1.342 2.748; H 2.809 1.936 3.026; H 1.648 1.779 1.982; O 1.904 -2.547 -2.215; H 2.623 -2.840 -2.794; H 1.079 -2.648 -2.742; O 1.928 -3.395 0.478; H 1.012 -3.524 0.801; H 1.852 -3.231 -0.488; O -0.593 -2.317 -3.357; H -1.199 -2.879 -3.862; H -0.680 -1.402 -3.723; O -3.759 -0.267 1.419; H -3.885 -0.229 0.440; H -4.214 -1.076 1.702; O -2.842 1.857 -3.677; H -3.473 1.242 -3.267; H -2.567 2.436 -2.925; O -0.594 0.333 -4.021; H -0.201 0.593 -4.868; H -1.414 0.887 -3.921"}], "run_times": ["a search by a learned potential (OrbMol-v2, with a cheap continuum), with single points and forces by B3LYP-D4 in C-PCM water in PySCF, 2 runs (22 to 26 atoms): 400 to 472 s each on 16 vCPUs (AMD EPYC, Intel Xeon).", "relaxation of the likeliest forms by B3LYP-D4 in C-PCM water, in PySCF, 2 runs (22 to 26 atoms): 642 to 847 s each on 8 vCPUs (AMD EPYC).", "a search by a learned potential (OrbMol-v2, with a cheap continuum), with single points by B3LYP-D4 in C-PCM water in PySCF (3 atoms): 18 s on 8 vCPUs (AMD EPYC).", "relaxation of the likeliest forms by B3LYP-D4 in C-PCM water, in PySCF (3 atoms): 17 s on 4 vCPUs (AMD EPYC).", "vibrations by B3LYP-D4 in C-PCM water, in PySCF (3 atoms): 5 s on 4 vCPUs (AMD EPYC).", "def2-TZVPD single points in PySCF, in four functionals in SMD water, and in ωB97M-V also in C-PCM and a vacuum, 8 runs (3 to 23 atoms): 11 to 1,014 s each on 4 vCPUs (AMD EPYC).", "vibrations by B3LYP-D4 in C-PCM water, in PySCF, 6 runs (16 to 23 atoms): 201 to 801 s each on 16 vCPUs (AMD EPYC, Intel Xeon).", "a search of outer waters by a learned potential (OrbMol-v2, with a cheap continuum), 3 runs (55 to 59 atoms): 1,213 to 2,040 s each on 32 vCPUs (AMD EPYC).", "relaxation with outer waters by B3LYP-D4 in C-PCM water, in PySCF, 3 runs (55 to 59 atoms): 748 to 1,230 s each on 16 vCPUs (AMD EPYC).", "def2-TZVPD single points in PySCF, in three functionals in SMD water, 3 runs (55 to 59 atoms): 744 to 1,003 s each on 32 vCPUs (AMD EPYC, Intel Xeon).", "vibrations with outer waters by B3LYP-D4 in C-PCM water, in PySCF, 4 runs (55 to 56 atoms): 2,241 to 2,465 s each on 32 vCPUs (AMD EPYC).", "a search by a learned potential (OrbMol-v2, with a cheap continuum), with single points by B3LYP-D4 in C-PCM water in PySCF (22 atoms): 293 s on 16 vCPUs (AMD EPYC)."]}